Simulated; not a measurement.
{"formula": "Cs2Sn(NH2)6", "space_group": "P-3", "property": "point defect", "of": {"defect": "Co on Sn's site"}, "method": {"name": "r²SCAN+rVV10 supercell at one k-point, searched from several starting structures in PBEsol, corrected for its size, and set against HSE06's band edges", "program": "VASP 6.6.1, with our DFT code for the band edges and the permittivity, and pydefect 0.10.1 for the correction", "known_error": "Twenty-nine levels of Ti to Cu, nearly all in tetrahedral semiconductors, were 0.2 eV from measured ones on average, but both in gaps of over 3.5 eV were 0.8 too high; formation energies were 0.5 eV off for Schottky and Frenkel pairs, nearly all in halides, and a like calculation of neutral oxygen vacancies was 0.8 eV off."}, "notes": ["Charges from +3 to −3 were calculated, in a supercell of 126 atoms whose images lie 11.9 Å apart. There, at one mean-value k-point, away from Γ, VASP relaxed 28 defect structures with PBEsol, and then, with r²SCAN+rVV10, the best at each charge that the defect held. A relaxation stops, often at its first step in the second functional, once it is predicted to gain under 4 meV more in the first or 8 meV in the second, and that gain is counted. One that runs out of steps may have up to 50 meV left. The size correction (after Kumagai and Oba) uses a static permittivity of 5.7 to 6.5 by axis.", "Only the nearest neighbours are listed, so longer bonds may be left out.", "The remaining notes are on the crystal's structure and ground state.", "The gap in r²SCAN+rVV10 is typically 20 to 30% too narrow, by our tests."], "caution": "Some of these results are doubtful; see the notes after them.", "structure": {"cell": {"a": 6.869, "c": 5.554}, "sites": [["Cs", "2d", "1/3", "2/3", 0.2402], ["Sn", "1a", 0, 0, 0], ["N", "6g", 0.1071, 0.3028, 0.7824], ["H", "6g", 0.0682, 0.2584, 0.6064], ["H", "6g", 0.1269, 0.7226, 0.7853]], "relaxed_in": "r²SCAN+rVV10", "starting_structure": "a calculated one from the Materials Project"}, "values": {"stable_charges": null, "transition_levels": null, "formation_energy_with_fermi_level_at_valence_band_top_eV": null, "formation_energy_with_fermi_level_in_mid_gap_eV": null}, "ground_state": {"method": "r²SCAN+rVV10", "program": "our DFT code", "energy_above_hull_meV_per_atom": 0, "magnetic_order": "none"}, "notes_on_the_results": {"notes": ["The band edges are HSE06's, by our DFT code, 4.2 eV apart. Aligned by the mean electrostatic potential, HSE06's valence-band top lies 0.59 eV below r²SCAN+rVV10's, and its conduction-band bottom 0.28 eV above r²SCAN+rVV10's, whose gap is 3.38 eV with the supercell's settings. These values leave out spin–orbit coupling, which narrows the ground state's gap by 0.03 eV. Unless it is said below, a deep level stays put while those edges move, so its depth changes by that edge's shift.", "The defect's levels aren't settled, since at a charge of +3, +2, +1 and 0 a run didn't finish or didn't settle.", "The study goes on without counting those runs of the defect, so none of the numbers below is settled. That leaves no calculated state at a charge of +3 and +2, though one there may be stable. It may lie far lower, so any formation energy below may be far too high, and any charge beyond those that were calculated is a guess. As the Fermi level rises through the gap, the defect's charge goes from +1 to 0, then −1. (+1/0) lies 0.10 eV above the valence-band top and 4.15 eV below the conduction-band bottom. (0/−1) lies 2.51 eV above the valence-band top and 1.74 eV below the conduction-band bottom.", "At a charge of −1, it has 6 N at 2.02 Å, where Sn had 6 N at 2.19 Å. At a charge of 0, with one unpaired electron and 81% of the atoms' spin on one Co, it has 6 N at 1.90 to 2.01 Å, where Sn had 6 N at 2.19 Å. At a charge of +1, it has 6 N at 1.79 to 2.02 Å, where Sn had 6 N at 2.19 Å, and lies 0.3 Å off the site.", "Formation energy, not settled: 2.16 eV with the Fermi level in mid-gap (2.07 eV at the valence-band top and 0.42 eV at the conduction-band bottom), with chemical potentials, counted from the elements at 0 K, of 0.00 eV for Co and −0.09 eV for Sn, in equilibrium with elemental Co, solid Cs₄Sn₂₃ from the Materials Project, solid NH₃ from the Materials Project and solid Cs(NH₃)NH₂ from the Materials Project. By these energies the crystal can't form from H₂ and N₂ at 1000 K and 1 bar (−0.71 eV for H and −1.03 eV for N), so the growth that needs the least of those gases is taken, whether or not it is the best.", "At a charge of −1 the defect can capture a hole from the valence-band top, which frees 2.51 eV. Its luminescence isn't settled, since its levels aren't, so these numbers are only for information. The atoms then move, by 4.2 amu^½ Å in mass-weighted distance, and give 0.56 eV to phonons, so the emission peaks at 1.95 eV. Of that relaxation, 0.31 eV is the correction for the cell's size, mostly for the ions' polarisation beyond it. The motion and its forces are only those within the cell. By the forces that set off that motion, the phonons' mean energy is 49 meV, and so the Huang–Rhys factor is 11. That makes the band 0.39 eV wide at half its height in the cold, and 0.45 eV at 300 K. The two states' parabolas cross 1.7 eV up, which is the classical barrier to capture without light. Any error in HSE06's gap passes into these energies.", "At a charge of +3, +2, +1 and 0 at least one starting structure didn't settle, or rearranged the whole cell, and is left out. Where Co has a partly filled d or f shell, its levels are less sure, since r²SCAN misplaces such a shell. (+1/0) lies inside r²SCAN+rVV10's own valence band, and is in the gap only if it really stays put while that edge moves to HSE06's."]}, "run_times": {"this_property": ["Our DFT code, r²SCAN single point (21 atoms, 4×4×4 k-mesh): 10 s on 4 vCPUs (AMD EPYC).", "Our DFT code, r²SCAN single point (21 atoms, 180 k-points): 7 s on 16 vCPUs (AMD EPYC).", "Our DFT code, r²SCAN single point with band energies (21 atoms, 4×4×4 k-mesh, bands at 62 k-points): 8 s on 16 vCPUs (AMD EPYC).", "Our DFT code, r²SCAN single point with band energies (21 atoms, 4×4×4 k-mesh, bands at 3 k-points): 8 s on 4 vCPUs (AMD EPYC).", "Our DFT code, HSE06 single point (21 atoms, 36 k-points): 24 s on 16 vCPUs (AMD EPYC).", "Our DFT code, r²SCAN single point with band energies (21 atoms, 96 k-points, bands at 4 k-points): 12 s on 4 vCPUs (Intel Xeon).", "Our DFT code, r²SCAN DFPT Γ-point phonons, permittivity and Born charges with their ground state (21 atoms, 4×4×4 k-mesh, further k-points of its own for the field's response): 22 s on 16 vCPUs (AMD EPYC).", "pydefect, finite-size charge corrections, 27 runs: 1 to 3 s each on 4 vCPUs, summing to 54 s.", "Its runs, timed or not, include those on the perfect crystal, and any on an element, but not those behind its hull of competing phases."]}}